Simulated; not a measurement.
{"formula": "ZrSn", "space_group": "Pnma", "property": "electric field gradients and quadrupole couplings", "method": {"name": "r²SCAN", "program": "dft", "known_error": "In our tests on 74 crystals, 83 quadrupole couplings of various elements lay typically 10% from the measured ones, and within 25% four times in five, though small ones can be far off."}, "notes": ["The gradients are for atoms at rest. Vzz is the tensor's principal value of largest size. A coupling is the size of eQVzz/h, for the isotope's tabulated quadrupole moment Q (Stone, IAEA, INDC(NDS)-0833, 2021).", "Spin–orbit coupling is left out, which can move the gradients at and beside Sn. In our tests it moved some heavy elements' by next to nothing, and Bi's in Bi₂Se₃ by over half."], "caution": "Some of these results are doubtful; see the notes after them.", "values": {"sites": {"Zr": {"Vzz_1e21_V_per_m2": -1.38, "asymmetry": 0.68, "Vzz_axis": "towards a neighbouring Sn", "isotope": "91Zr", "quadrupole_coupling_size_MHz": 5.86, "highest_NQR_line_MHz": 1.64}, "Sn": {"Vzz_1e21_V_per_m2": 8.56, "asymmetry": 0.85}}}, "structure": {"cell": {"a": 7.45, "b": 4.302, "c": 5.74}, "sites": [["Zr", "4c", 0.1813, 0.25, 0.1409], ["Sn", "4c", 0.0485, 0.25, 0.6664]], "relaxed_in": "r²SCAN", "starting_structure": "a calculated one from the Alexandria database"}, "ground_state": {"method": "r²SCAN", "program": "dft", "energy_above_hull_meV_per_atom": 88, "magnetic_order": "none"}, "notes_on_the_results": {"notes": ["At Sn, a coarser mesh of k-points may change the gradient by up to a quarter, or by 0.04 × 10²¹ V/m² where it is small.", "Where the asymmetry is near 1, Vzz's sign and axis say little."]}, "run_times": {"this_property": ["r²SCAN single point with electric field gradients, 2 runs (8 atoms): 13 s (960 k-points) and 37 s (2,080 k-points) on 16 vCPUs (Intel Xeon)."]}}